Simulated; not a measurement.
{"formula": "Li3NbO4", "space_group": "Pmn2_1", "property": "spontaneous polarisation and its reversal", "method": {"name": "r²SCAN, by the Berry phase along a path from a relaxed non-polar structure, at 0 K", "program": "The DFT code, with our own scripts for that structure, the path, the branch and the barrier", "known_error": "In our tests on 22 ferroelectric phases, the polarisation at 0 K was typically 28% from the one measured at finite temperature and usually too high, by half or more in all five with barriers under 5 meV per atom. At worst it was 6.6 times the measured one in SrBi₂Ta₂O₉ and 3.5 times in Sn₂P₂S₆, or 1.9 and 2.3 times other published values, which we took up only after seeing those misses. No measurement tests the barrier or the field."}, "notes": ["The polarisation is the change from the reference, a non-polar structure halfway to the reversed crystal, on the one branch that the Berry phase follows over 7 points of a path from there to the crystal, which are interpolated and not relaxed. It is the charge that this route carries, and one that moves other atoms, or turns whole molecules, can give another size or the opposite sign.", "The reference was relaxed with its symmetry held, and is given with its own axes, origin and order of sites.", "The shifts of the crystal's sites run from the reference to the crystal, and are measured from the mean of the O atoms.", "The ideal field comes from the path's steepest slope of the energy against the polarisation, with the whole crystal turning over at once. Real crystals switch at far lower fields, by moving the walls between domains, if they don't break down first.", "Of five far references that were found, DFT was given only the two that a learned potential, PET-OMat, chose after relaxing each itself. No value here is the potential's.", "The remaining notes are on the crystal's structure and ground state.", "In a wide-gap oxide of Ti, V, Nb, Ta, Mo or W, the gap in r²SCAN is typically 0 to 15% below the measured edge of absorption, by our tests."], "caution": "Some of these results are doubtful; see the notes after them.", "values": {"spontaneous_polarisation_μC_per_cm2": 78.8, "switching_barrier_upper_bound_meV_per_atom": 15.7, "polar_well_depth_upper_bound_meV_per_atom": -12.8, "ideal_switching_field_upper_bound_MV_per_cm": 5.9, "its_components_along_the_axes_μC_per_cm2": {"c": 78.8}, "quanta_between_branches_μC_per_cm2": {"c": 43.9}, "shifts_along_the_polarisation_Å": {"Li1": 0.51, "Li2": 0.51, "Nb": 0.54, "O1": 0.02, "O2": -0.05, "O3": 0.01}, "reference_band_gap_eV": 3.85, "reference_energy_above_the_crystal_meV_per_atom": -12.8, "reference_structure": {"space_group": "Pmmn", "origin_choice": 2, "cell": {"a": 4.091, "b": 6.901, "c": 5.922}, "sites": [["Li", "2a", 0.25, 0.25, 0.1925], ["Li", "4e", 0.25, 0.514, 0.6582], ["Nb", "2b", 0.25, 0.75, 0.1629], ["O", "2a", 0.25, 0.25, 0.8376], ["O", "2b", 0.25, 0.75, 0.8469], ["O", "4e", 0.25, 0.5182, 0.3244]]}}, "structure": {"cell": {"a": 6.506, "b": 5.604, "c": 4.895}, "sites": [["Li", "2a", 0, 0.1857, 0], ["Li", "4b", 0.2459, 0.3394, 0.4987], ["Nb", "2a", 0, 0.8365, 0.5058], ["O", "2a", 0, 0.1538, 0.3986], ["O", "2a", 0, 0.8344, 0.8854], ["O", "4b", 0.2355, 0.6757, 0.3977]], "relaxed_in": "r²SCAN", "starting_structure": "a calculated one from the Open Quantum Materials Database"}, "ground_state": {"method": "r²SCAN", "program": "dft", "energy_above_hull_meV_per_atom": 21, "magnetic_order": "none"}, "notes_on_the_results": {"notes": ["Barrier to reversal: at most 15.7 meV per atom, which is the rise out of the reference, since that lies lower. The crystal needs only 3.0 meV per atom, or less, to fall into it, over a hump at 27% of the way. The points between the two are interpolated and not relaxed, and another route could be easier.", "The path has a gap at every point that was calculated.", "The search went on to far references, which take a large shear, or a shift of over 1.2 Å for some atom or 0.56 Å as a root mean square. Their paths' values are printed only for comparison, since a real crystal may well not switch by so long a route.", "A far one, in space group Pmna, lies 171 meV per atom above the crystal. Its unrelaxed path's barrier is 269 meV per atom, and it carries 53.0 μC/cm².", "The reference lies below the crystal, so the crystal is at best metastable.", "The remaining notes are on the crystal's structure and ground state.", "The crystal lies 21 meV per atom above another structure of this formula, a measured one (COD 2009724) in space group I-43m."]}, "run_times": {"this_property": ["r²SCAN relaxation, 4 runs (16 atoms): from 9 s (60 k-points, 2 steps) to 27 s (48 k-points, 11 steps) on 4 vCPUs (AMD EPYC), summing to 67 s.", "r²SCAN relaxation, 2 runs (16 atoms): 5 s (64 k-points, 2 steps) and 12 s (48 k-points, 12 steps) on 16 vCPUs (AMD EPYC).", "r²SCAN single point, 2 runs (16 atoms): 14 s (250 k-points) and 16 s (224 k-points) on 4 vCPUs (AMD EPYC).", "r²SCAN single point (16 atoms, 294 k-points): 6 s on 16 vCPUs (AMD EPYC).", "r²SCAN single point with band energies, 2 runs (16 atoms): 6 s (60 k-points, bands at 95 k-points) and 7 s (54 k-points, bands at 93 k-points) on 16 vCPUs (AMD EPYC).", "r²SCAN single point with band energies, 3 runs (16 atoms): from 9 s (60 k-points, bands at 8 k-points) to 11 s (54 k-points, bands at 16 k-points) on 4 vCPUs (AMD EPYC), summing to 30 s.", "r²SCAN single point with Berry-phase polarisation, 18 runs (16 atoms): from 21 s (120 k-points) to 66 s (294 k-points) on 4 vCPUs (AMD EPYC), summing to 14 min.", "The learned potential PET-OMat, screening of polarisation-switching paths (16 atoms, 5 paths): 29 s on 4 vCPUs (Intel Xeon).", "Together these used 75 vCPU-minutes."]}}